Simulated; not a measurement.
{"formula": "CuZnNiF6", "space_group": "P4_2nm", "property": "relaxed structure and formation energy", "method": {"name": "r²SCAN+U (U = 3 eV on Cu and 2.4 eV on Ni)", "program": "dft", "known_error": "On oxides, oxysalts and halides of mono- and divalent Cu in our tests, each left out of the fit of its elements' energies, it missed measured formation enthalpies by 0.02 eV per atom on average. Its competing phases and elements may have used one too. Put on one zero, their energies agreed within 0.13 meV per atom in nine of ten, but about one magnetic run in fifty ended in another state."}, "notes": ["A learned potential took the relaxation's first steps, and DFT finished it. No distortion of lower symmetry was looked for, except any that an order of spins or orbitals brings, so the crystal may be unstable against one.", "The hull is built from a list of measured and predicted phases of these elements, in the same method. Most of those were relaxed by a learned potential and then loosely by DFT, which in a few left the potential's cell as it was.", "The energies of the metals with a U, and of O₂, F₂ and Cl₂, each have a shift that is fitted to measured formation enthalpies.", "In our tests on fluorides of Cr and Co, the method favoured the metal's higher valence by about 0.2 eV per metal atom, which bears on the energy above the hull.", "A label such as F1 counts that element's sites, in the structure's order.", "The formation energy is relative to Cu's fitted energy, hcp Zn, Ni's fitted energy and F₂'s fitted energy.", "Our list of phases has no other structure of this formula, so none was compared.", "In our tests on five chlorides and bromides, the gap in r²SCAN with a U was up to 1.5 eV too narrow. We have tested no fluoride, whose gap may be several eV too narrow.", "r²SCAN+U can choose the wrong magnetic order, or give one to a crystal that really has none.", "Where Cu is beyond divalent, the gap and the moments can be false: r²SCAN with a U gave both to LaCuO₃, whose films are paramagnetic metals (Wang et al., arXiv:2504.07369, 2025)."], "caution": "Some of these results are doubtful; see the notes after them.", "structure": {"cell": {"a": 4.615, "c": 9.513}, "sites": [["Cu", "2a", 0, 0, 0], ["Zn", "2a", 0, 0, 0.3316], ["Ni", "2a", 0, 0, 0.6665], ["F", "4c", 0.1976, 0.1976, 0.829], ["F", "4c", 0.2041, 0.2041, 0.5005], ["F", "4c", 0.1996, 0.1996, 0.1679]], "relaxed_in": "r²SCAN+U (U = 3 eV on Cu and 2.4 eV on Ni)", "before_relaxation": {"source": "a calculated one from the Alexandria database", "space_group": "P4_2nm", "cell": {"a": 4.726, "c": 9.507}, "sites": [["Cu", "2a", 0, 0, 0], ["Zn", "2a", 0, 0, 0.3326], ["Ni", "2a", 0, 0, 0.6664], ["F", "4c", 0.1947, 0.1947, 0.8309], ["F", "4c", 0.197, 0.197, 0.5012], ["F", "4c", 0.1983, 0.1983, 0.1665]]}}, "values": {"formation_energy_eV_per_atom": -2.25, "energy_above_hull_meV_per_atom": 14, "band_gap_eV": 2.44, "gap_is_direct": false, "least_direct_gap_eV": 2.54, "density_g_per_cm3": 4.94, "volume_Å3_per_atom": 11.25, "magnetic_order": "ferrimagnetic", "kind_of_order_is_decided_in_this_method": false, "net_moment_μB_per_formula_unit": 1.0, "dimensions_of_bonding": 3, "is_polar": true, "nearest_neighbours_Å": {"Cu–F": 1.93, "Ni–F": 1.96, "Zn–F": 1.97}, "neighbours": {"Cu": "6 F (2 at 1.93, 2 at 2.06 and 2 at 2.08 Å) [CuF₆ octahedron, angles 77 to 102°]", "Zn": "6 F (2 at 1.97, 2 at 2.03 and 2 at 2.09 Å) [ZnF₆ octahedron, angles 79 to 100°]", "Ni": "6 F (2 at 1.96, 2 at 2.01 and 2 at 2.07 Å) [NiF₆ octahedron, angles 80 to 100°]", "F1": "1 Zn at 1.97 Å, 1 Ni at 2.01 Å and 1 Cu at 2.08 Å", "F2": "1 Cu at 1.93 Å, 1 Ni at 2.07 Å and 1 Zn at 2.09 Å", "F3": "1 Ni at 1.96 Å, 1 Zn at 2.03 Å and 1 Cu at 2.06 Å"}, "shortest_distances_of_other_pairs_Å": {"Cu–Zn": 3.15, "Cu–Ni": 3.17, "Zn–Ni": 3.19}, "lowest_mixture_of_other_formulas": [{"formula": "ZnF2", "space_group": "P4_2/mnm", "share_of_atoms": 0.333, "formation_energy_eV_per_atom": -2.605, "structure_is_from": "the Materials Project"}, {"formula": "CuF2", "space_group": "P2_1/c", "share_of_atoms": 0.333, "formation_energy_eV_per_atom": -1.878, "structure_is_from": "the Materials Project"}, {"formula": "NiF2", "space_group": "Pnnm", "share_of_atoms": 0.333, "formation_energy_eV_per_atom": -2.308, "structure_is_from": "the Materials Project"}], "energy_above_that_mixture_meV_per_atom": 14}, "notes_on_the_results": {"notes": ["The magnetic order is undecided, since the lowest states are too close to rank with confidence.", "Occupations of the d shells' natural orbitals, out of 1 for each spin, with U = 3 eV on Cu and 2.4 eV on Ni: Cu, majority 1.00, 0.99 × 4 and minority 1.00 × 4, 0.18; Ni, majority 1.00 × 4, 0.99 and minority 1.00 × 3, 0.11, 0.09.", "The electrons with a U may settle in several states, and this is the lowest that a search found in this cell.", "The band gap is indirect, from a point near k = (0.38, 0, 0) to A. Both edges of the gap belong to the majority spin. The least direct gap within one spin lies at a point near k = (0.27, 0.27, 0). Here k is in the reciprocal axes of the conventional cell."]}, "run_times": {"relaxation_and_ground_state": ["The learned potential PET-OMat, first guess at the structure, which DFT may not use (18 atoms): 9 s on 4 vCPUs (AMD EPYC).", "r²SCAN+U single point, 18 runs: from 11 s (18 atoms, 75 k-points, light settings) to 58 s (18 atoms, 192 k-points, spin-polarised) on 4 vCPUs (AMD EPYC), summing to 9.0 min.", "r²SCAN+U single point, 6 runs (spin-polarised): from 16 s to 29 s (both of those: 36 atoms, 32 k-points, light settings) on 16 vCPUs (AMD EPYC), summing to 2.1 min.", "r²SCAN+U search for the lowest filling of the orbitals, 2 runs (18 atoms, 16 k-points, spin-polarised, light settings): 15 to 40 s each on 4 vCPUs (AMD EPYC).", "r²SCAN+U relaxation (18 atoms, 75 k-points, spin-polarised, 5 steps): 17 s on 16 vCPUs (AMD EPYC).", "r²SCAN+U single point with band energies, 2 runs (18 atoms, 192 k-points, spin-polarised): 18 s (bands at 20 k-points) and 26 s (bands at 61 k-points) on 16 vCPUs (AMD EPYC).", "Together these used 90 vCPU-minutes."]}}